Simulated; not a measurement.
{"formula": "AgPO3", "space_group": "P2_1/c", "property": "barrier to an ion's migration", "of": {"ion": "Ag", "charge": 1, "mechanism": "interstitial", "path": "the easiest"}, "method": {"name": "HSE06 in a supercell, on paths from nudged elastic bands in the learned potential PET-MAD", "program": "The DFT code, with UPET 0.3.1 and ASE 3.30 for the paths", "known_error": "In our tests on 21 barriers of charged defects in insulators, nearly all of them vacancies, HSE06 missed the measured one by 0.16 eV on average and was too low in 17, where r²SCAN missed by 0.13 eV."}, "notes": ["The barrier is the least energy, above the lowest form of one isolated interstitial, at which the hops that were found join into an endless path. The energy to make the interstitial, its binding to other defects, and zero-point motion are left out.", "The supercell has 80 atoms and repeats every 9.5 Å, with the crystal's lattice held. The interstitial is made by adding Ag⁺, against a uniform background charge, so no polaron goes with it. The lattice is r²SCAN's, and HSE06's own could give another barrier. The potential has no notion of charge, so its own energies may be those of another charge.", "The potential's own figures, the hops' lengths and the size corrections come from structures that the learned potential PET-MAD relaxed and DFT didn't. The potential was trained on r²SCAN, and has no notion of charge.", "Each energy has its own size correction, for the strain between the defect and its periodic copies, which the potential finds in a cell of 320 atoms.", "HSE06 samples the supercell's whole zone with one special k-point.", "An element's sites are numbered in the order in which the structure lists them.", "The search follows a limited number of forms and hops, and can miss a lower path.", "Fixed settings of the search for hops, unless a run says otherwise: BFGS relaxes the defect's forms to 0.015 eV/Å or for 150 steps, whichever comes first. Each hop is first relaxed halfway along, in up to 5 of the roomiest ways past the atoms in between. Only hops that may bear on a barrier, and a few more, get a band, by one of those ways. Another way gets one only if its middle lies below that band's top, so a lower way can be missed. A band starts with 5 to 9 images between its ends, and has springs of 1 eV/Å² and the improved tangent. FIRE moves it to 0.3 eV/Å or for 25 steps, and then, with its top image climbing and looser limits for the others, to 0.04 eV/Å or for 80 steps. A band that passes a resting place is split there. A top image that hasn't settled is then moved on its own, by BFGS. A hop is given up if its ends relax to other places, if over 0.12 eV/Å is left on its top image, or if an atom jumps over 2.2 Å between images. In a larger cell BFGS relaxes each form and saddle to 0.01 eV/Å or for 110 steps, with a saddle kept from moving along its unstable mode, or along its band if none is found. It counts as lost there if its fastest atom's distance to one of its 4 nearest neighbours changes by over 0.3 Å. Any band still running 120 minutes into the search is stopped, and so is any relaxation at 180 minutes.", "Fixed settings of the denser bands in PET-MAD: up to 12 hops that still have no saddle, and may decide the easiest path or the barrier that was asked for, get such bands from two starts, and keep the lower. Those have 7 to 35 images between their ends, whatever number the run has set, and springs of 5 eV/Å². FIRE moves them whole for up to 250 steps, and only then do their top images climb, by BFGS. They are given up 220 minutes into the search, and in this potential the search's other two limits on time are 180 minutes longer than usual.", "Fixed settings of DFT's correction of a hop: it takes up to 10 quasi-Newton steps, which start from the potential's force constants and move no atom over 0.2 Å. They end once the next is predicted to change the energy by under 0.02 eV, or 0.06 after the last that is allowed, and that change is added. A saddle whose first forces reach 0.15 eV/Å (rms) is also tested by a step off it, if any step is left. HSE06 takes its own such steps after the semilocal functional's, from that one's geometry and force constants wherever it has settled the cell.", "The remaining notes are on the crystal's structure and ground state.", "r²SCAN puts Cu's and Ag's filled d levels too high, so such a compound's gap is typically 0.8 to 1.5 eV too narrow, and can close."], "caution": "Some of these results are doubtful; see the notes after them.", "values": {"barrier_eV": 0.27, "path_crosses_the_crystal": "along c", "hops_calculated_in_DFT": [{"between": "form A and form A", "atoms_move_by_Å": [2.87, 2.46, 1.83, 0.91], "saddle_above_the_lowest_form_eV": 0.27}, {"between": "form A and form B", "atoms_move_by_Å": [2.87, 2.42, 1.83], "saddle_above_the_lowest_form_eV": 0.28}], "energy_above_the_lowest_form_eV": {"form A": 0.0, "form B": 0.0}, "neighbours_of_the_ion_that_moves_farthest": {"at_the_limiting_saddle": "3 O at 2.12 to 2.41 Å and 2 Ag at 2.76 Å", "nearest_other_atom_there": "O at 3.11 Å", "nearest_O_there_had_they_not_moved": "1.83 to 2.38 Å", "nearest_O_when_it_is_on_its_lattice_site": "5 at 2.43 to 2.57 Å"}, "size_correction_in_the_barrier_eV": -0.05, "by_the_learned_potential_alone": {"barrier_eV": 0.31, "energies_along_the_limiting_hop_without_size_correction_eV": [0.0, 0.09, 0.19, 0.29, 0.36, 0.21, 0.02], "limiting_hop_bows_by_Å": 0.3}}, "structure": {"cell": {"a": 7.348, "b": 5.972, "c": 13.643, "beta": 118.53}, "sites": [["Ag", "4e", 0.0068, 0.1737, 0.1208], ["Ag", "4e", 0.2323, 0.0869, 0.4644], ["P", "4e", 0.242, 0.696, 0.2284], ["P", "4e", 0.435, 0.6065, 0.6115], ["O", "4e", 0.1166, 0.6379, 0.7525], ["O", "4e", 0.1339, 0.5512, 0.1267], ["O", "4e", 0.2449, 0.0323, 0.0443], ["O", "4e", 0.3617, 0.5461, 0.3376], ["O", "4e", 0.4341, 0.6829, 0.7246], ["O", "4e", 0.4777, 0.7, 0.0569]], "relaxed_in": "r²SCAN", "starting_structure": "a measured one from the Crystallography Open Database"}, "ground_state": {"method": "r²SCAN", "program": "dft", "energy_above_hull_meV_per_atom": 0, "magnetic_order": "none"}, "notes_on_the_results": {"notes": ["As the potential relaxes it, without DFT, the interstitial can rest in several forms. Form A is a pair of Ag atoms 2.73 Å apart, in place of one on a site of Ag2. Form B, which is as low, is at (0.20, 0.13, 0.32), with 3 O at 2.25 to 2.44 Å, 2 more O at 2.91 Å, 3 P at 3.01 to 3.17 Å and 2 Ag at 2.72 to 2.83 Å.", "For comparison, r²SCAN by the DFT code puts the limiting saddle 0.28 eV above the same form of the interstitial, with the same correction for the cell's size, where HSE06 has 0.27. r²SCAN's forces were already small for the interstitial, which it left as the potential had relaxed it.", "On the interstitial as the potential had relaxed it, HSE06 found forces of 0.23 eV/Å (rms), and took 1 step, which moved atoms by up to 0.13 Å. On the saddle as r²SCAN had relaxed it, HSE06 found forces of 0.25 eV/Å (rms), and took 1 step, which moved atoms by up to 0.11 Å.", "Of 42 candidate hops, the potential has a finished band for 35. With no correction for the cell's size, it has the limiting hop's top at 0.36 eV. The lowest hops that this calculation left to the potential are one from form A to form A, in which 3 atoms move together, by 3.81, 1.83 and 0.91 Å, with its top at 0.55 eV; one from form A to form B, in which 2 atoms move together, by 3.83 and 1.83 Å, at 0.56 eV; one from form B to form B, in which 2 atoms move together, by 3.99 and 1.87 Å, at 0.57 eV. Those with no finished band include one from form A to form B, of 0.91 Å, whose roughly relaxed middle lies at 0.09 eV.", "In the supercell the potential has 0.36 eV for the saddle that limits its own easiest path, and on the same structures, with no atom moved, a second potential, PET-OMat, has 0.32 eV."]}, "run_times": {"this_property": ["HSE06 single point, 11 runs: from 21 s (40 atoms, 4 k-points) to 1.9 min (81 atoms, 1 k-point, charged cell) on 16 vCPUs, summing to 11 min.", "r²SCAN single point, 7 runs: from 14 s (40 atoms, 4 k-points) to 47 s (81 atoms, 1 k-point, charged cell) on 4 vCPUs (Intel Xeon), summing to 4.1 min.", "The learned potential PET-MAD, relaxations and nudged elastic bands for an interstitial's hops, then single points of the smaller cell in PET-OMat (81 atoms, at least 35 paths, minima and saddles relaxed again with 321 atoms): 4.6 h on 16 vCPUs (AMD EPYC).", "The learned potential PET-MAD, finite-difference Hessian to precondition DFT's steps, 4 runs (81 atoms): 75 to 92 s each on 4 vCPUs (AMD EPYC), summing to 5.4 min.", "Together these used 78 vCPU-hours."]}}